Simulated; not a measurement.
{"formula": "CoRh2TiO6", "space_group": "R3", "property": "effective masses", "method": {"name": "r²SCAN+U without spin–orbit coupling or phonons, as the bare bands' conductivity masses, averaged over each edge's carriers at 300 K", "program": "The DFT code and BoltzTraP2 26.3.1"}, "notes": ["A carrier's mass is the harmonic mean over directions.", "The distance to the next band is the least at one k-point, among the states within 0.1 eV of the edge.", "A density-of-states mass is that of one band with both spins which would hold as many carriers.", "The moments are held in their order, which a real crystal may have lost at 300 K. Another order, even of nearly the same energy, can halve or double a heavy mass.", "These masses can depend strongly on the U, and with the same U two codes differed by a quarter in one of our tests. Real carriers in such a crystal may hop as small polarons, which are left out.", "Coordinates of k are in the reciprocal axes of the conventional cell.", "The remaining notes are on the crystal's structure and ground state.", "In our tests on oxides, the gap in r²SCAN with a U missed measured ones by 0.5 eV on average, and was about as often too wide as too narrow.", "r²SCAN+U can choose the wrong magnetic order, or give one to a crystal that really has none."], "caution": "Some of these results are doubtful; see the notes after them.", "values": {"electron_mass_mₑ": 2.5, "electron_masses_by_direction_mₑ": {"in the ab plane": 2.3, "along c": 2.9}, "electron_density_of_states_mass_mₑ": 6.0, "effective_density_of_conduction_states_at_300_K_per_cm3": 3.7e+20, "conduction_bottom_at": "near k = (0.11, 0.32, 0.51)", "distance_to_the_next_conduction_band_of_its_spin_eV": 0.21, "distance_to_the_conduction_bottom_of_the_other_spin_eV": 0.03, "hole_mass_mₑ": 3.4, "hole_masses_by_direction_mₑ": {"in the ab plane": 4.5, "along c": 2.3}, "hole_density_of_states_mass_mₑ": 3.3, "effective_density_of_valence_states_at_300_K_per_cm3": 1.5e+20, "valence_top_at": "near k = (0, 0, 1.14)", "distance_to_the_next_valence_band_of_its_spin_eV": 0.0, "distance_to_the_valence_top_of_the_other_spin_eV": 0.07}, "structure": {"cell": {"a": 5.098, "c": 13.91}, "sites": [["Co", "3a", 0, 0, 0], ["Rh", "3a", 0, 0, 0.2023], ["Rh", "3a", 0, 0, 0.7016], ["Ti", "3a", 0, 0, 0.5033], ["O", "9b", 0.0015, 0.7025, 0.605], ["O", "9b", 0.007, 0.3223, 0.1105]], "relaxed_in": "r²SCAN+U (U = 2.3 eV on Co and 1.4 eV on Ti)", "starting_structure": "a calculated one from the Alexandria database"}, "ground_state": {"method": "r²SCAN+U", "program": "dft", "energy_above_hull_meV_per_atom": 33, "magnetic_order": "ferromagnetic", "kind_of_order_is_decided_in_this_method": false}, "notes_on_the_results": {"notes": ["The gap of these bands, 1.46 eV, is well under HSE06's, 2.79, but HSE06 can overstate the gaps of such compounds, so either may be the nearer.", "The remaining notes are on the crystal's structure and ground state.", "The magnetic order is undecided, since the lowest states are too close to rank with confidence.", "The gap depends on the order: in r²SCAN+U and on the same k-points, another state, with opposed spins and no net moment, has a gap that is 0.09 eV wider."], "on_the_method": {"known_error": "We have no test on magnets or on bands as narrow as its holes', whose masses depend strongly on the functional and the U, and whose real carriers often hop as small polarons."}}, "run_times": {"this_property": ["r²SCAN+U single point with band energies, 6 runs (10 atoms, 8×8×8 k-mesh, spin-polarised): from 15 s (bands at 2 k-points) to 34 s (bands at 320 k-points) on 16 vCPUs (AMD EPYC), summing to 2.5 min.", "BoltzTraP2, band interpolation and Boltzmann transport (10 atoms, 10 bands, 588 irreducible k-points): 18 s on 4 vCPUs (AMD EPYC).", "Together these used 42 vCPU-minutes."]}}